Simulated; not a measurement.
{"formula": "Ag2InAlTe4", "space_group": "I-4", "property": "point defect", "of": {"defect": "Mg on In's site"}, "method": {"name": "HSE06 supercell at one k-point, with the atoms held where r²SCAN+rVV10 left them after a search in PBEsol, and corrected for its size", "program": "VASP 6.6.1, with our DFT code for the band gap and the permittivities, and pydefect 0.10.1 for the correction", "known_error": "Only two deep acceptors' levels were checked, which were 0.06 and 0.13 eV deeper than measured."}, "notes": ["Charges from +1 to −1 were calculated, in a supercell of 48 atoms whose images lie 11.9 Å apart. There, at one mean-value k-point, away from Γ, VASP relaxed six defect structures with PBEsol, and then, with r²SCAN+rVV10, the best at each charge that the defect held. A relaxation stops, often at its first step in the second functional, once it is predicted to gain under 4 meV more in the first or 8 meV in the second, and that gain is counted. One that runs out of steps may have up to 50 meV left. The size correction (after Kumagai and Oba) uses a static permittivity of 10.6 to 10.9 by axis.", "Only the nearest neighbours are listed, so longer bonds may be left out.", "A shallow level's depth isn't the hybrid's own, since the model takes its mass and permittivity from the study in r²SCAN.", "The remaining notes are on the crystal's structure and ground state.", "r²SCAN+rVV10 puts Cu's and Ag's filled d levels too high, so such a compound's gap is typically 0.6 to 1.1 eV too narrow, and can close.", "With spin–orbit coupling a gap in r²SCAN+rVV10 is usually too narrow, so it needn't be nearer the real one than the gap without."], "caution": "Some of these results are doubtful; see the notes after them.", "structure": {"cell": {"a": 6.407, "c": 12.401}, "sites": [["Ag", "2a", 0, 0, 0], ["Ag", "2c", 0, 0.5, 0.25], ["In", "2b", 0, 0, 0.5], ["Al", "2d", 0, 0.5, 0.75], ["Te", "8g", 0.2374, 0.2584, 0.8693]], "relaxed_in": "r²SCAN+rVV10", "starting_structure": "a calculated one, made by putting other elements into a structure from the Materials Project or the Crystallography Open Database and relaxing it with the learned potential PET-OMat"}, "values": {"host_band_gap_eV": 1.52, "stable_charges": [0, -1], "transition_levels": [{"charges": "0/-1", "above_valence_band_eV": 0.05, "below_conduction_band_eV": 1.48, "kind": "shallow acceptor"}]}, "ground_state": {"method": "r²SCAN+rVV10", "program": "our DFT code", "energy_above_hull_meV_per_atom": 0, "magnetic_order": "none"}, "notes_on_the_results": {"notes": ["VASP then ran HSE06 on two of the defect's structures and on the perfect cell, with the atoms held. Those are the states that were stable in r²SCAN or might become so, and the hybrid hasn't tested any other charge. The valence-band top is the perfect cell's highest level, moved by r²SCAN's step from its k-point to the true top, and the gap of 1.5 eV is HSE06's by our DFT code. These values leave out spin–orbit coupling, which narrows the ground state's gap by 0.18 eV.", "As the Fermi level rises through the gap, the defect's charge goes from 0 to −1. (0/−1) is shallow: no deeper state of its hole was found, and a hydrogen-like model with a calculated band mass of 0.38 free-electron masses binds it by roughly 0.046 eV. No positive state was found to be stable in the gap.", "Counting from the valence-band top, the study from r²SCAN+rVV10's energies, in the same gap, has (0/−1) shallow, about 0.046 eV from the valence-band top by a hydrogen-like model.", "At a charge of −1, it has 4 Te at 2.76 Å, where In had 4 Te at 2.80 Å.", "In HSE06 some of the charge is in a band at a charge of 0, so that state is left out.", "These further numbers aren't settled. A state at a charge of 0 isn't counted, since some of the charge is in a band. If it is counted, then by HSE06's own states, at 0 and −1, (0/−1) lies 0.07 eV above the valence-band top. The energy of so spread a hole depends on the cell. At its one k-point, the perfect crystal's highest filled level lies 0.19 eV below the valence-band top, and the hole gains up to 0.09 eV by exchange with itself."]}, "run_times": {"this_property": ["Our DFT code, r²SCAN single point, 2 runs (8 atoms): 15 s (36 k-points) and 30 s (144 k-points) on 4 vCPUs (Intel Xeon).", "Our DFT code, r²SCAN single point with band energies, 3 runs (8 atoms): from 8 s (36 k-points, bands at 3 k-points) to 37 s (36 k-points, bands at 49 k-points) on 4 vCPUs, summing to 64 s.", "Our DFT code, HSE06 single point with band energies (8 atoms, 75 k-points, bands at 3 k-points): 99 s on 16 vCPUs (AMD EPYC).", "Our DFT code, r²SCAN DFPT Γ-point phonons, permittivity and Born charges with their ground state (8 atoms, 5×5×5 k-mesh, 7×7×7 k-mesh for the density and further k-points of its own for the field's response): 2.3 min on 16 vCPUs (AMD EPYC).", "pydefect, finite-size charge corrections, 6 runs: 2 to 3 s each on 4 vCPUs (AMD EPYC), summing to 13 s.", "Its runs, timed or not, include those on the perfect crystal, and the semilocal search for the defect's structures."]}}